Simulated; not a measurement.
{"material": "Ni2ScAl", "structure_type": "Heusler", "space_group": "Fm-3m (225)", "method": "Plane-wave PAW DFT, on a perfect, fully ordered crystal. r²SCAN, PBEsol and RPBE each relaxed it at 0 K within its space group, and searched its primitive cell for a lower electronic or magnetic state. Each keeps its own lattice. The main method is r²SCAN, whose lattice and moments any further method takes, with no such search. Spin–orbit coupling is left out unless it's named. Each film or square line is a flawless single crystal at 295 K, with the bulk's bands, and with walls that are assumed to scatter every electron diffusely. Grain boundaries, liners, surface states and confinement are left out, so the narrowest widths only show that model's limit. It's solved in the relaxation-time approximation, in which each state takes the transport time of the nearest patch of the Fermi surface in the bulk's full Boltzmann solution for scattering by phonons. A mean is over 192 evenly spread orientations, as for long grains in series.", "lab_check": "This model passed its lab check on elemental metals' films. With diffuse faces the main method differed from 16 measured rises in resistivity of thin single-crystal films, of 6 elemental metals and nearly all from one laboratory, by 39% on average (12 too low), where our limit for passing is 50%, and gave about half of the one magnet's. It differed from 12 less certain values by a factor of 1.5 on average. An earlier study of this model missed a stricter limit on more films. Lines are unchecked. No compound has a firm check.", "conventional_cell_by_method": {"r²SCAN": {"a_A": 6.0077}, "PBEsol": {"a_A": 5.9815}, "RPBE": {"a_A": 6.1165}}, "primitive_cell_in_r²SCAN": {"vectors_A": [[0.0, 3.0039, 3.0039], [3.0039, 0.0, 3.0039], [3.0039, 3.0039, 0.0]], "fractional_sites": [["Sc", 0.5, 0.5, 0.5], ["Al", 0.0, 0.0, 0.0], ["Ni", 0.25, 0.25, 0.25], ["Ni", 0.75, 0.75, 0.75]]}, "largest_difference_from_a_fuller_solution_on_the_Cartesian_axes_at_5_to_20_nm_percent": {"r²SCAN": 0.6, "PBEsol": 0.6, "RPBE": 0.5}, "widths_nm": [2, 3, 4, 5, 7, 10, 15, 20, 30, 50], "mean_resistivity_uohm_cm": {"r²SCAN": {"bulk": 13.6, "film": [40.1, 31.3, 26.8, 24.1, 20.9, 18.6, 16.8, 15.9, 15.1, 14.4], "line": [65.2, 47.6, 38.9, 33.6, 27.6, 23.1, 19.7, 18.1, 16.5, 15.3]}, "PBEsol": {"bulk": 12.9, "film": [39.1, 30.4, 26.0, 23.3, 20.1, 17.8, 16.0, 15.2, 14.3, 13.7], "line": [63.8, 46.5, 37.8, 32.6, 26.7, 22.3, 18.9, 17.3, 15.7, 14.5]}, "RPBE": {"bulk": 14.1, "film": [40.6, 31.9, 27.3, 24.6, 21.4, 19.1, 17.2, 16.4, 15.5, 14.9], "line": [66.0, 48.4, 39.5, 34.2, 28.1, 23.6, 20.2, 18.6, 17.0, 15.8]}}, "least_and_most_of_the_orientations_tried_in_r²SCAN_uohm_cm": {"film": {"5 nm": [17.3, 31.1], "10 nm": [15.5, 21.9], "20 nm": [14.5, 17.3]}, "line": {"5 nm": [20.8, 39.1], "10 nm": [17.2, 25.6], "20 nm": [15.4, 19.2]}}, "by_top_face_in_r²SCAN_uohm_cm": {"(001), with the current along [110]": {"film": {"5 nm": 17.4, "10 nm": 15.5, "20 nm": 14.5}, "line": {"5 nm": 35.1, "10 nm": 23.7, "20 nm": 18.2}}, "(001), with the current at right angles to [110]": {"film": {"5 nm": 17.4, "10 nm": 15.5, "20 nm": 14.5}, "line": {"5 nm": 35.1, "10 nm": 23.7, "20 nm": 18.2}}, "(110), with the current along [1-10]": {"film": {"5 nm": 31.1, "10 nm": 21.9, "20 nm": 17.3}, "line": {"5 nm": 35.1, "10 nm": 23.7, "20 nm": 18.2}}, "(110), with the current at right angles to [1-10]": {"film": {"5 nm": 17.3, "10 nm": 15.5, "20 nm": 14.5}, "line": {"5 nm": 20.8, "10 nm": 17.2, "20 nm": 15.4}}, "(111), with the current along [10-1]": {"film": {"5 nm": 28.2, "10 nm": 20.4, "20 nm": 16.7}, "line": {"5 nm": 36.0, "10 nm": 24.3, "20 nm": 18.7}}, "(111), with the current at right angles to [10-1]": {"film": {"5 nm": 28.2, "10 nm": 20.4, "20 nm": 16.7}, "line": {"5 nm": 35.0, "10 nm": 23.8, "20 nm": 18.4}}}, "mean_resistivity_of_a_10_nm_line": {"range_across_methods_as_percent_of_their_mean": 5.8, "over_copper's_in_the_same_functional": {"r²SCAN": 2.85, "PBEsol": 2.78, "RPBE": 2.72}}, "mean_resistivity_of_a_5_nm_line": {"range_across_methods_as_percent_of_their_mean": 4.6, "over_copper's_in_the_same_functional": {"r²SCAN": 2.32, "PBEsol": 2.27, "RPBE": 2.22}}, "run_times": ["r²SCAN relaxation of the crystal, with a search for lower electronic states, in the DFT code (4 atoms): 27 s on 32 vCPUs (AMD EPYC).", "PBEsol relaxation of the crystal, with a search for lower electronic states, in the DFT code (4 atoms): 27 s on 32 vCPUs (AMD EPYC).", "RPBE relaxation of the crystal, with a search for lower electronic states, in the DFT code (4 atoms): 34 s on 32 vCPUs (Intel Xeon).", "r²SCAN phonons and phonon-limited resistivity, in the DFT code (4 atoms): 259 s on 32 vCPUs (AMD EPYC).", "PBEsol phonons and phonon-limited resistivity, in the DFT code (4 atoms): 186 s on 32 vCPUs (AMD EPYC).", "RPBE phonons and phonon-limited resistivity, in the DFT code (4 atoms): 183 s on 32 vCPUs (AMD EPYC)."]}